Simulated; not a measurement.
{"material": "amorphous Ge₂₅Te₇₅", "family": "selector and phase-change alloys", "design": {"base": "Te", "second": "Ge", "second_percent": 25, "third": null, "third_percent": 0, "fourth": null, "fourth_percent": 0}, "nominal_atomic_percent": {"Ge": 25.0, "Te": 75.0}, "method": "One cell of this glass, which learned potentials quenched from the melt and DFT then relaxed. One cell's values scatter about the glass's. The melts were cooled under a load, which was chosen to bring six trial glasses near their measured densities. So fast a quench leaves more disorder than a real glass has, and the composition may really crystallise or unmix. VASP then calculated the cells in r²SCAN+rVV10 at one k-point, without spin. A cell counts as relaxed if no force is over 0.15 eV/Å. A learned potential proposes how the ions follow a strain or a field, and directions in which it slides are pinned. That can leave one cell's modulus a fifth too high. The moduli are Voigt's averages, an upper bound. Neighbours are counted within 0.4 Å of the sum of their covalent radii but not across four-membered rings, and their means are over the atoms. The mean bond length averages each kind of bond's median. The formation energy is from the elements' crystals and molecules, whose runs had their own cutoff and k-meshes, with no correction. The electrons' responses are plain r²SCAN's. The spectrum is of independent electrons on a finer mesh, with the empty bands raised by HSE06's shift. Tauc's line is fitted where α is 100,000 to 400,000 per cm. The index is at 1550 nm, from that spectrum alone. The index leaves out the defects' absorption, below the Tauc gap or under 0.25 eV in r²SCAN. A nearly gapless cell's index can be a fifth from the others'.", "check_against_measurements": {"summary": "Against measurements on chalcogenide films and glasses, this method's mean error, and its root-mean-square error in a change, were: density 3% low and 4% (32 cases, and 1 with no value); Young's modulus 14% low and 20% (32 cases); index 7% high and 11% (18 cases); dielectric constant κ 4% high and 24% (8 cases, and 2 with no value); Tauc gap 22% low and 29% (27 cases). Over amorphous materials of all sorts, they were 1% high and 2% for 50 bond lengths, and 1% high and 13% for 53 coordination numbers. Between like materials the Tauc gap did no better than predicting no change. There were too few cases to judge dielectric constant κ. No formation energy or thermal conductivity was compared.", "properties": {"density": {"bar": "met", "least_change_taken_as_resolved": "10%"}, "Young's modulus": {"bar": "missed, with an error in a change of 20%, against a bar of 13% and 44% for predicting no change", "least_change_taken_as_resolved": "22%"}, "refractive index": {"bar": "missed, with an error in a change of 11%, against a bar of 3.5% and 22% for predicting no change", "least_change_taken_as_resolved": "13%"}, "mean bond length": {"bar": "missed, with an error in a change of 2.7% among films, against a bar of 2% and 22% for predicting no change", "least_change_taken_as_resolved": "4%"}, "mean coordination number": {"bar": "missed, with an error in a change of 13% (15% among films), against a bar of 10% and 69% for predicting no change", "least_change_taken_as_resolved": "17%"}}, "failed": {"Tauc gap, between like materials": "an error in a change of 29%, against a bar of 9% and 24% for predicting no change"}}, "atoms_in_the_cell": {"Ge": 25, "Te": 75}, "density_g_per_cm3": 5.398, "youngs_modulus_gpa": 20.782, "mean_coordination": 2.5, "mean_bond_length_angstrom": 2.684, "formation_energy_ev_per_atom": 0.054, "bulk_modulus_gpa": 14.021, "shear_modulus_gpa": 8.293, "failures": [], "structure_from_the_learned_potential": {"cubic_cell_side_angstrom": 15.083, "positions_angstrom": {"Ge": [[10.097, 3.398, 9.26], [13.541, 10.271, 10.321], [6.927, 7.511, 7.839], [11.591, 9.831, 7.17], [13.187, 1.048, 6.628], [14.485, 14.184, 3.658], [14.227, 4.488, 12.367], [11.064, 5.498, 13.708], [3.163, 4.935, 6.343], [15.044, 8.377, 7.557], [0.812, 0.132, 14.627], [0.31, 4.739, 3.931], [6.59, 14.868, 11.521], [2.47, 12.764, 1.93], [10.733, 12.374, 1.238], [14.541, 7.922, 13.412], [3.871, 13.643, 13.374], [7.989, 5.711, 0.879], [9.813, 1.823, 11.288], [12.174, 3.102, 5.587], [7.561, 13.626, 2.706], [6.396, 3.439, 8.032], [13.659, 0.997, 10.911], [1.838, 14.83, 10.457], [5.121, 14.001, 9.807]], "Te": [[7.67, 5.36, 6.436], [10.923, 3.211, 0.001], [12.513, 12.61, 9.692], [3.261, 7.848, 12.777], [9.675, 2.472, 5.008], [13.116, 6.458, 0.001], [6.355, 14.216, 6.297], [4.804, 7.693, 1.326], [1.705, 4.589, 0.046], [13.847, 10.293, 6.046], [6.232, 10.195, 10.969], [2.961, 12.925, 6.33], [9.375, 10.623, 14.974], [8.47, 12.84, 5.024], [4.811, 7.61, 9.426], [6.376, 11.558, 1.559], [12.349, 7.159, 3.948], [7.702, 4.699, 10.183], [3.913, 4.971, 8.852], [8.816, 6.811, 13.742], [10.967, 11.125, 3.498], [0.914, 10.136, 9.481], [15.072, 7.288, 3.454], [7.314, 7.659, 2.488], [5.944, 0.489, 3.278], [0.655, 0.932, 7.281], [4.202, 0.912, 8.531], [14.87, 2.603, 14.922], [1.427, 0.633, 4.382], [0.357, 11.836, 3.134], [12.167, 8.355, 9.247], [0.407, 6.697, 11.344], [11.764, 5.131, 11.275], [8.957, 9.91, 11.139], [9.64, 12.196, 12.676], [3.955, 10.595, 7.382], [13.238, 0.074, 1.526], [8.884, 14.565, 10.414], [2.502, 4.046, 2.615], [10.384, 11.97, 7.931], [13.002, 12.835, 0.066], [8.795, 1.6, 7.502], [13.104, 10.028, 12.886], [12.369, 5.125, 7.078], [11.939, 0.839, 8.916], [11.591, 8.849, 1.851], [11.853, 1.153, 12.797], [6.028, 2.325, 11.551], [14.687, 13.852, 11.764], [0.254, 2.887, 10.497], [6.44, 13.525, 13.726], [9.966, 4.714, 2.179], [6.523, 12.313, 8.43], [0.718, 13.195, 8.083], [9.497, 14.652, 1.331], [6.218, 4.866, 4.063], [2.113, 9.016, 5.831], [4.027, 7.077, 5.068], [0.567, 4.63, 6.541], [13.331, 3.266, 3.226], [12.585, 13.935, 5.41], [4.318, 11.663, 3.399], [6.832, 1.733, 0.773], [4.557, 2.912, 5.341], [8.238, 2.728, 13.247], [2.889, 0.945, 13.027], [2.455, 11.844, 14.584], [8.991, 7.087, 9.38], [9.895, 8.424, 5.73], [1.543, 8.429, 14.955], [5.719, 4.283, 0.712], [7.414, 9.598, 6.323], [3.316, 12.53, 11.008], [2.57, 0.29, 1.681], [5.616, 8.924, 13.89]]}}, "structure_relaxed_by_dft": {"cubic_cell_side_angstrom": 15.187, "positions_angstrom": {"Ge": [[10.143, 3.684, 9.592], [13.664, 10.262, 10.404], [6.97, 7.612, 7.862], [11.754, 9.814, 7.161], [13.233, 0.977, 6.623], [14.624, 14.198, 3.649], [14.179, 4.264, 12.49], [11.045, 5.476, 13.742], [3.032, 5.021, 6.426], [0.045, 8.48, 7.688], [0.895, 0.094, 14.625], [0.215, 4.766, 3.985], [6.647, 15.108, 11.574], [2.486, 12.763, 1.925], [10.763, 12.538, 1.249], [14.573, 7.873, 13.569], [3.984, 13.815, 13.462], [8.007, 5.666, 0.942], [9.878, 1.952, 11.422], [12.147, 2.972, 5.549], [7.665, 13.906, 2.803], [6.374, 3.486, 8.163], [13.703, 0.941, 10.866], [1.911, 15.029, 10.549], [5.207, 14.145, 9.87]], "Te": [[7.716, 5.396, 6.561], [11.022, 3.168, 15.092], [12.67, 12.624, 9.689], [3.295, 7.796, 13.176], [9.602, 2.407, 4.893], [13.077, 6.412, 0.003], [6.739, 14.675, 6.517], [4.924, 7.773, 1.603], [1.716, 4.666, 0.096], [14.025, 10.342, 6.084], [6.385, 10.39, 10.796], [3.085, 13.009, 6.194], [9.349, 10.861, 15.007], [8.516, 13.006, 5.096], [4.82, 7.66, 9.415], [6.47, 11.858, 1.618], [12.394, 7.285, 3.882], [7.689, 4.807, 10.278], [3.923, 5.045, 8.956], [8.78, 6.779, 13.886], [10.945, 11.19, 3.46], [0.967, 10.179, 9.691], [15.121, 7.294, 3.379], [7.481, 7.619, 2.63], [6.145, 0.735, 3.443], [0.627, 0.983, 7.245], [4.288, 0.924, 8.541], [15.074, 2.632, 14.925], [1.507, 0.543, 4.36], [0.335, 11.821, 3.061], [12.394, 8.305, 9.206], [0.462, 6.443, 11.685], [11.683, 5.305, 11.208], [9.064, 9.868, 11.227], [9.928, 12.167, 12.652], [4.056, 10.704, 7.406], [13.426, 0.022, 1.484], [8.927, 14.888, 10.405], [2.421, 4.055, 2.679], [10.496, 11.876, 8.082], [13.039, 12.922, 0.036], [8.726, 1.446, 7.396], [13.013, 9.865, 12.925], [12.443, 5.079, 6.944], [11.962, 0.743, 8.879], [11.625, 8.94, 1.786], [11.945, 1.084, 12.798], [6.062, 2.463, 11.707], [14.856, 13.977, 11.79], [0.165, 2.894, 10.471], [6.565, 13.727, 13.768], [10.051, 4.604, 2.113], [6.672, 12.358, 8.633], [0.895, 13.445, 8.097], [9.593, 14.862, 1.346], [6.209, 4.828, 4.248], [2.181, 9.158, 5.866], [4.052, 7.138, 5.172], [0.357, 4.784, 6.638], [13.392, 3.228, 3.243], [12.758, 13.909, 5.446], [4.374, 11.74, 3.436], [6.609, 1.685, 0.783], [4.48, 2.983, 5.466], [8.32, 2.707, 13.405], [3.005, 1.013, 13.136], [2.565, 11.948, 14.631], [9.06, 7.203, 9.369], [9.953, 8.477, 5.715], [1.405, 8.629, 15.121], [5.706, 4.293, 0.777], [7.489, 9.662, 6.317], [3.364, 12.721, 11.083], [2.606, 0.17, 1.691], [5.541, 8.96, 14.304]]}}, "run_times": ["melt and quench on a learned NEP in LAMMPS, and an anneal on PET-MAD-S 1.6, 6 runs (100 atoms): 1,110 to 1,408 s each on 4 vCPUs (AMD EPYC).", "r²SCAN+rVV10 relaxation in VASP, 6 runs (100 atoms): 458 to 1,537 s each on 16 vCPUs (AMD EPYC, Intel Xeon).", "r²SCAN response to a field in VASP, 2 runs (100 atoms): 2,714 to 4,313 s each on 16 vCPUs (AMD EPYC).", "r²SCAN+rVV10 force constants in VASP, 2 runs (100 atoms): 524 to 584 s each on 16 vCPUs (AMD EPYC, Intel Xeon).", "r²SCAN+rVV10 elastic constants in VASP, 6 runs (100 atoms): 887 to 2,028 s each on 16 vCPUs (AMD EPYC, Intel Xeon).", "HSE06 levels in VASP, 4 runs (100 atoms): 184 to 294 s each on 16 vCPUs (AMD EPYC, Intel Xeon).", "r²SCAN optical spectrum in VASP, 4 runs (100 atoms): 434 to 567 s each on 16 vCPUs (AMD EPYC, Intel Xeon).", "r²SCAN response to a field in VASP, with no result, 2 runs: 126 to 132 s each on 16 vCPUs (AMD EPYC)."]}